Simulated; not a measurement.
{"formula": "Y2CuZn", "space_group": "P4/mmm", "property": "relaxed structure and formation energy", "method": {"name": "r²SCAN", "program": "dft", "known_error": "On alloys and other crystals with few anions or none in our tests, it missed measured formation enthalpies by 0.05 eV per atom and volumes by 1.5% on average. Its competing phases and elements may have used any of our builds. Put on one zero, their energies agreed within 0.13 meV per atom in nine of ten, but about one magnetic run in fifty ended in another state."}, "notes": ["The hull is built from a list of measured and predicted phases of these elements, in the same method. Most of those were relaxed by a learned potential and then loosely by DFT, which in a few left the potential's cell as it was.", "In our tests the cohesive energies of 22 transition metals missed by 0.4 eV per atom on average, and a compound carries its elements' errors in proportion.", "The states at the Fermi level are averaged over about 0.1 eV.", "The formation energy is relative to hcp Y (ferromagnetic in r²SCAN, unlike the real metal; the moments lower that metal by about 40 meV per Y atom), fcc Cu and hcp Zn."], "values": {"formation_energy_eV_per_atom": -0.294, "energy_above_hull_meV_per_atom": 20, "cohesive_energy_eV_per_atom": 3.7, "band_gap_eV": 0.0, "states_at_fermi_level_per_eV_per_atom": 0.62, "unenhanced_sommerfeld_coefficient_mJ_per_K2_per_mol_of_atoms": 1.47, "density_g_per_cm3": 5.87, "volume_Å3_per_atom": 21.71, "magnetic_order": "none", "dimensions_of_bonding": 3, "is_polar": false, "nearest_neighbours_Å": {"Y–Cu": 3.04, "Y–Zn": 3.04}, "neighbours": {"Y": "4 Cu at 3.04 Å, 4 Zn at 3.04 Å and 6 Y (4 at 3.51 and 2 at 3.52 Å)", "Cu": "8 Y at 3.04 Å, 4 Zn at 3.51 Å and 2 Cu at 3.52 Å", "Zn": "8 Y at 3.04 Å [cube]"}, "shortest_distances_of_other_pairs_Å": {"Zn–Zn": 3.52}, "lowest_mixture_of_other_formulas": [{"formula": "YCu", "space_group": "Pnma", "share_of_atoms": 0.5, "formation_energy_eV_per_atom": -0.242, "structure_is_from": "the Materials Project"}, {"formula": "YZn", "space_group": "Pm-3m", "share_of_atoms": 0.5, "formation_energy_eV_per_atom": -0.385, "structure_is_from": "the Materials Project"}], "energy_above_that_mixture_meV_per_atom": 20}, "structure": {"cell": {"a": 4.964, "c": 3.524}, "sites": [["Y", "2e", 0, 0.5, 0.5], ["Cu", "1a", 0, 0, 0], ["Zn", "1c", 0.5, 0.5, 0]], "relaxed_in": "r²SCAN", "before_relaxation": {"source": "a calculated one from the Alexandria database", "space_group": "Pm", "cell": {"a": 3.688, "b": 4.615, "c": 5.368, "beta": 99.5}, "sites": [["Y", "1a", 0, 0, 0], ["Y", "1b", 0.1893, 0.5, 0.5502], ["Cu", "1a", 0.6416, 0, 0.4273], ["Zn", "1b", 0.5516, 0.5, 0.1074]]}}, "notes_on_the_results": {"notes": ["DFT reaches this structure both by itself and after a learned potential has taken the relaxation's first steps. No distortion of lower symmetry was looked for, except any that an order of spins or orbitals brings, so the crystal may be unstable against one.", "The crystal's relaxation began in space group Pm with 4 atoms in the primitive cell, and ended within 0.03 Å of the higher symmetry of space group P4/mmm.", "Another structure of this formula, one built by analogy with a form of Tb₂CuZn, in space group P4/mmm too but with its atoms arranged differently, lies 6 meV per atom below the crystal. That structure has a formation energy of −0.300 eV per atom and 21.6 Å³ per atom, and is listed with 4 atoms in its primitive cell. On its own mesh of k-points, that structure's gap is zero in r²SCAN.", "No lower state came from starting with parallel or opposed spins."]}, "run_times": {"relaxation_and_ground_state": ["The learned potential PET-MAD, first guess at the structure, which DFT may not use (4 atoms): 9 s on 4 vCPUs (AMD EPYC).", "r²SCAN single point, 14 runs: from 6 s (4 atoms, 360 k-points, light settings) to 30 s (8 atoms, 192 k-points, spin-polarised, light settings) on 4 vCPUs (Intel Xeon), summing to 3.8 min.", "r²SCAN relaxation, 6 runs (4 atoms): from 14 s (160 k-points, 4 steps) to 59 s (400 k-points, 10 steps) on 4 vCPUs (Intel Xeon), summing to 4.1 min.", "r²SCAN relaxation (4 atoms, 2,420 k-points, 5 steps): 34 s on 16 vCPUs (Intel Xeon).", "r²SCAN single point with band energies (4 atoms, 504 k-points, bands at 426 k-points): 24 s on 4 vCPUs (Intel Xeon).", "Together these used 43 vCPU-minutes."]}}